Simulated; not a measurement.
{"formula": "ErPdBi", "space_group": "F-43m", "property": "the elastic constants, and the bulk, shear and Young's moduli, in HSE06", "method": {"name": "small strains in HSE06, starting from the crystal as relaxed in HSE06", "program": "dft", "run_in": "HSE06", "as_run": ["The DFT code strained the relaxed crystal in HSE06. Its stresses are corrected for a coarse k-mesh by runs of r²SCAN. r²SCAN has next to no gap there, so a second coarse mesh checks that correction."], "in_general": "The crystal is relaxed in HSE06, with D3 dispersion if its ground state is in HSE06+D3 or has layers, chains or molecules, and strained slightly along each independent direction, in its magnetic order. Each cell's atoms are relaxed on a coarse k-mesh, and r²SCAN's change of stress on a fine one corrects for that, except in magnetic, correlated or nearly gapless insulators. The moduli are Hill's means at 0 K. The DFT code relaxes the crystal and each strained cell's atoms, and gives the stresses. Our own scripts combine them and fit the constants.", "caveats": ["Those differ slightly, which adds to the error of any difference between the runs, and can by itself fail a check.", "Our PAW files hold the 4f electrons of Er in the core, as those of a trivalent ion, so its 4f moments and levels are left out unless a method treats that shell by name."]}, "values": {"bulk_modulus_in_HSE06_in_GPa": 89, "shear_modulus_in_HSE06_in_GPa": 44, "Young's_modulus_in_HSE06_in_GPa": 113}, "structure": {"cell": {"a": 6.629}, "sites": [["Er", "4a", 0, 0, 0], ["Pd", "4c", 0.25, 0.25, 0.25], ["Bi", "4b", 0.5, 0.5, 0.5]], "relaxed_in": "HSE06", "starting_structure": "a calculated one from the Materials Project"}, "notes_on_the_results": {"notes": ["The DFT code strained the relaxed crystal in HSE06. Its stresses are corrected for a coarse k-mesh by runs of r²SCAN. r²SCAN has next to no gap there, so a second coarse mesh checks that correction.", "Elastic constants in GPa (atoms relaxed under strains of about 2%): C₁₁ = 141, C₁₂ = 62.7, C₄₄ = 47.5.", "A polycrystal, by Hill's mean: bulk modulus 88.7 GPa, shear modulus 43.9 GPa, Young's modulus 113 GPa, Poisson's ratio 0.29.", "With 512 k-points on the coarse mesh in place of 343, the bulk and shear moduli are 88.7 and 43.9 GPa, and single strains' stiffnesses move by up to 1%.", "Held at HSE06's lattice and not its own, and with its atoms relaxed, r²SCAN gives a bulk modulus of 91.3 GPa and a shear modulus of 43.2 GPa."], "on_the_method": {"caveats": ["With 512 k-points on the coarse mesh in place of 343, the bulk and shear moduli are 88.7 and 43.9 GPa, and single strains' stiffnesses move by up to 1%."]}}, "run_times": {"this_calculation": ["r²SCAN relaxation in a fixed cell for the elastic constants (3 atoms, 16×16×16 k-mesh, 1 step): 14 s on 4 vCPUs (AMD EPYC).", "r²SCAN relaxation in a fixed cell for the elastic constants, 2 runs (3 atoms, 16×16×16 k-mesh, 4 steps): 42 to 74 s each on 16 vCPUs.", "HSE06 relaxation in a fixed cell for the elastic constants, 2 runs (3 atoms, 7×7×7 k-mesh, 3 steps): 2.5 to 2.6 min each on 16 vCPUs (AMD EPYC).", "r²SCAN single point for the elastic constants, 4 runs (3 atoms): from 7 s (7×7×7 k-mesh) to 9 s (8×8×8 k-mesh) on 4 vCPUs (AMD EPYC), summing to 31 s.", "r²SCAN single point for the elastic constants, 2 runs (3 atoms, 16×16×16 k-mesh): 41 to 44 s each on 4 vCPUs (AMD EPYC).", "HSE06 single point for the elastic constants, 2 runs (3 atoms, 8×8×8 k-mesh): 52 s to 4.5 min each on 16 vCPUs (AMD EPYC).", "Together these used 3.5 vCPU-hours."]}}